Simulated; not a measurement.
{"step": "CH2C(C)C(C)CH2O* → CH2C(C)C(C)CH2* + O*", "covered_by": "O*, 12 in the cell, or 11.8 a nm²", "face": "Ru(0001)", "about": "Part of a network of reactions for the thermal atomic layer deposition of Ru on itself. The slab was cut from the crystal at rev-vdW-DF2's lattice (a = 2.711, c = 4.276 Å), and is 6.4 Å thick, with its lowest 50% of atoms held. In rev-vdW-DF2's tests of this slab with Cl, CO and an adatom, a finer k-mesh than the energies' moved an energy of adsorption by up to 0.01 eV (0.5%), a wider cell (where the site was the same) by 0.01 eV (0.6%), and more held layers by 0.07 eV (3.3%), where the percentages are of those energies' mean size.", "method": "Plane-wave PAW DFT in our DFT code. rev-vdW-DF2 made the structures and vibrations, from starts that learned potentials proposed, and r²SCAN+rVV10, optB88-vdW and RPBE are single points on those structures. optB88-vdW is close kin to rev-vdW-DF2, so their agreement shows little. RPBE has no dispersion, so it binds large fragments too weakly, to the slab and to each other. A star marks what is adsorbed. Energies are electronic, with no zero-point energy unless they say so. PET-MAD ran with D3 dispersion. The slab is Ru64, with its lowest 32 atoms held, in a cell of 1.02 nm² by 25 Å, with a dipole correction. Its k-mesh is 2×2 shifted for structures and 3×3 shifted for energies, which are extrapolated from a Gaussian smearing of 0.2 eV. Each energy had a search for lower electronic states. rev-vdW-DF2's also tested for a magnet, and the other methods have spin only where it found one. In a bond or a structure the slab's atoms are marked (s) and the layer's (l), and z is from the slab's highest atom under the layer alone. Atoms count as bonded within 1.22 times the sum of their covalent radii plus 0.1 Å, and hollows of different stacking aren't told apart. Wavenumbers are with the slab held still, so by the reduced mass the stretch of a bond to one of its atoms is too low, by up to about half where that atom is much the lighter. The layer is held still too, so the stretch of a heavy atom's bond to one of its light atoms can be several times too low. The layer's copies are spectators, and whatever the equation names is added to them. Every structure has that same count, which stay whole on the slab but are arranged anew, and its energy is taken against the layer alone, as its own search arranged it, which needn't be the lowest way. What is added can squeeze the spectators into the rest of a small cell, which can cost more than on a wide face at this coverage. Only a metal atom that is added, bare or in a complex, may bond to spectators, and not if one of its ligands is their like. Any other bond to one counts as another species, and so as another step. Whether such a layer would form, or last at a process's temperature, isn't tested here. Each reactant and product is at its lowest found, in a cell of its own with the whole layer.", "the_layer_alone_in_rev-vdW-DF2": {"copies_by_their_bonds": {"O to 3 Ru": 12}}, "search": "The learned potential PET-MAD began 18 scans and 40 guesses with the bonds half made, tried tops in 112 further arrangements of the spectators, and refined the lowest. DFT tried 3 of its lowest paths, and a lower one may exist. Moves between sites, of the spectators too, are taken to be faster than the step.", "known_errors": ["Against 15 barriers of small molecules on Ru, Rh, Ir and NiAl, derived from measurements (three are those of functionals that match molecular beams, one of them RPBE), the mean absolute error was 0.41 eV (46% of the mean size) in rev-vdW-DF2, 0.50 (55%) in r²SCAN+rVV10, 0.35 (39%) in optB88-vdW and 0.16 (18%) in RPBE. On average rev-vdW-DF2 put the 7 from the gas 0.56 eV (77%) too low, the 5 splittings on the surface 0.29 eV (31%) too low and the 3 recombinations 0.28 eV (22%) too high. In rev-vdW-DF2, 29 differences between them of over 0.2 eV (0.87 on average) were 58% off, and 86% had the right sign. So rev-vdW-DF2 missed our pass mark (0.2 eV and 25%, with differences under 50% off and 85% right in sign). RPBE met it. Trends between faces are barely tested. No measured case had a halogen, a precursor or a large ligand, or was on Mo or a silicide.", "That check is of clean faces. Among spectators only two values were checked, water's binding among O on Ru and CO's barrier to burning among O on Rh (with 0.44 of a layer, against the measured 0.5), and the mean absolute error was 0.18 eV (20% of the mean size) in rev-vdW-DF2, 0.33 (37%) in r²SCAN+rVV10, 0.18 (21%) in optB88-vdW and 0.27 (30%) in RPBE. These are too few for a pass.", "A lower arrangement may exist. A fragment that is no step's reactant has seldom had such a start.", "Of 161 random states and tops on covered faces, a search twice as long from another seed found one lower by over 0.1 eV for 29 (18%), by 1.12 eV at most, and only a higher one for 25. It found one for 1 of the 2 that had none.", "In 14 random cases with no spin in the narrower cells, VASP's r²SCAN+rVV10 gave the saddles' heights over their two ends within 0.008 eV of this program's on average (1.0% of their mean size), and 0.04 eV at worst."], "outcome": "The top is a saddle that was converged on DFT's forces, with a negative curvature along its mode. DFT relaxations from its two sides gave the structures before and after it. Those could stop at 0.05 eV/Å, so either may be a shelf and no true minimum.", "top_above_the_reactants_eV": {"covered": {"rev-vdW-DF2": 0.71, "r²SCAN+rVV10": 0.84, "optB88-vdW": 0.66, "RPBE": 0.67, "range": "0.18 eV, 25% of their mean size (0.18 eV without RPBE)"}, "clean": {"rev-vdW-DF2": 0.48, "r²SCAN+rVV10": 0.57, "optB88-vdW": 0.44, "RPBE": 0.48}}, "top_above_the_products_eV": {"covered": {"rev-vdW-DF2": 1.61, "r²SCAN+rVV10": 1.62, "optB88-vdW": 1.64, "RPBE": 1.85, "range": "0.24 eV, 14% of their mean size (0.03 eV without RPBE)"}, "clean": {"rev-vdW-DF2": 1.69, "r²SCAN+rVV10": 1.95, "optB88-vdW": 1.63, "RPBE": 1.66}}, "reaction_energy_eV": {"covered": {"rev-vdW-DF2": -0.9, "r²SCAN+rVV10": -0.78, "optB88-vdW": -0.98, "RPBE": -1.18, "range": "0.40 eV, 42% of their mean size (0.20 eV without RPBE)", "signs": "agree"}, "clean": {"rev-vdW-DF2": -1.21, "r²SCAN+rVV10": -1.38, "optB88-vdW": -1.19, "RPBE": -1.18}}, "rise_of_the_top_from_the_clean_face_eV": {"rev-vdW-DF2": 3.57, "r²SCAN+rVV10": 3.65, "optB88-vdW": 3.49, "RPBE": 3.64, "range": "0.16 eV, 4% of their mean size (0.16 eV without RPBE)", "signs": "agree"}, "rates": {"about": "By transition-state theory, at kT/h over the highest in free energy of the top and the two sides, with no tunnelling, diffusion or count of equivalent paths. Where two fragments meet, a constant is per site, and is to be multiplied by both coverages. The adsorbate's atoms vibrate harmonically on a rigid slab, with imaginary modes and those under 50 cm⁻¹ raised to that, which understates the entropy of what is loosely bound. They leave out the layer's own vibrations and the entropy of its arrangements.", "°C": [200, 300, 400], "forward": {"rev-vdW-DF2_zero_point_change_to_the_top_eV": -0.08, "rev-vdW-DF2_prefactor_over_the_top_at_300_°C_per_s": "1.1e+13", "log10_rate_constant_per_s": {"rev-vdW-DF2": [6.2, 7.5, 8.4], "r²SCAN+rVV10": [4.9, 6.4, 7.4], "optB88-vdW": [6.8, 7.9, 8.8], "RPBE": [6.7, 7.9, 8.7], "range": [1.9, 1.5, 1.4], "range_without_RPBE": [1.9, 1.5, 1.4]}}, "backward": {"rev-vdW-DF2_zero_point_change_to_the_top_eV": -0.02, "rev-vdW-DF2_prefactor_over_the_top_at_300_°C_per_s": "2.2e+12", "log10_rate_constant_per_s": {"rev-vdW-DF2": [-4.7, -1.7, 0.4], "r²SCAN+rVV10": [-4.8, -1.8, 0.3], "optB88-vdW": [-4.9, -1.9, 0.2], "RPBE": [-7.2, -3.8, -1.4], "range": [2.5, 2.1, 1.8], "range_without_RPBE": [0.2, 0.2, 0.2]}}}, "in_rev-vdW-DF2": {"apart": {"CH2C(C)C(C)CH2O*": "C to 3 Ru (×2); C to 1 Ru; O to 2 Ru", "CH2C(C)C(C)CH2*": "C to 3 Ru (×2)", "O*": "O to 3 Ru"}, "along_the_path": {"before": {"eV_against_the_top_on_the_structures_mesh": -0.69, "parting_C8–O11_Å": 1.44, "bonded": "C to 3 Ru (×2); C to 1 Ru; O to 2 Ru"}, "top": {"eV_against_the_top_on_the_structures_mesh": 0.0, "parting_C8–O11_Å": 1.86, "bonded": "C to 3 Ru (×2); O to 3 Ru"}, "after": {"eV_against_the_top_on_the_structures_mesh": -1.25, "parting_C8–O11_Å": 3.47, "bonded": "C to 3 Ru (×2); O to 3 Ru"}}, "at_the_top": {"bonds_to_the_slab_Å": {"C1–Ru(s)": [1.99, 1.99, 2.04], "C7–Ru(s)": [1.98, 2.0, 2.02], "O11–Ru(s)": [2.04, 2.04, 2.38]}, "own_bonds_Å": {"C1–C2": 1.47, "C2–C3": 1.35, "C2–C6": 1.48, "C6–C7": 1.42, "C6–C8": 1.42}, "bader_charge_e": -1.03, "bader_charges_e": {"C1": -0.39, "C2": 0.04, "C3": -0.0, "C6": 0.02, "C7": -0.4, "C8": 0.13, "O11": -0.74}, "work_function_eV": {"the_layer_alone": 6.48, "with_it": 5.21}, "wavenumbers_cm-1": "497i 89 161 194 255 320 341 398 408 451 505 574 596 638 664 692 717 816 866 891 996 1012 1048 1172 1266 1326 1386 1422 1578 3026 3062 3112 3158", "to_the_nearest_spectators_Å": ["O11–O(l) 2.61", "C1–O(l) 2.68", "C7–O(l) 2.71"], "structure_Å": "C1 0.00 0.00 1.26; C2 -0.55 -0.28 2.59; C3 0.16 -0.50 3.71; H4 -0.32 -0.80 4.64; H5 1.25 -0.40 3.70; C6 -2.02 -0.45 2.42; C7 -2.50 0.08 1.20; C8 -2.90 -1.39 3.01; H9 -2.49 -2.22 3.60; H10 -3.90 -1.05 3.30; O11 -3.64 -2.17 1.50; Ru(s) 1.44 -0.69 0.06; Ru(s) 0.12 1.64 0.06; Ru(s) -1.22 -0.70 -0.16; Ru(s) -3.91 -0.73 0.08; Ru(s) -2.57 1.69 0.03; Ru(s) -5.27 -3.01 -0.02; Ru(s) -2.57 -2.97 -0.04; O(l) -2.54 -4.51 1.19; O(l) 1.42 -2.27 1.25; O(l) -1.22 2.47 1.27"}}, "run_times": ["a search for a fragment's layers with the learned potential PET-MAD (82 atoms): 707 s on 16 vCPUs (AMD EPYC).", "anneals by molecular dynamics, and relaxations with a learned potential, and not DFT (76 atoms): 113 s on one shared H100.", "relaxations with a learned potential, and not DFT (76 atoms): 1 s on one shared H100.", "rev-vdW-DF2 relaxation of a slab in our DFT code, 4 runs (76 atoms): 34 to 38 s each on 16 vCPUs (AMD EPYC).", "rev-vdW-DF2 single point on a slab in our DFT code, with a search for lower electronic states, 4 runs (76 to 87 atoms): 18 to 456 s each on 16 vCPUs (AMD EPYC, Intel Xeon).", "a search for a fragment's poses with the learned potential PET-MAD (75 atoms): 242 s on 16 vCPUs (AMD EPYC).", "a search for a step's saddles with the learned potential PET-MAD, 2 runs (75 to 87 atoms): 795 to 1,276 s each on 16 vCPUs (AMD EPYC, Intel Xeon).", "a search for a fragment's poses among spectators with the learned potential PET-MAD (87 atoms): 271 s on 16 vCPUs (Intel Xeon).", "rev-vdW-DF2 search for a saddle and its ends in our DFT code, with the learned potential PET-MAD choosing the steps (87 atoms): 809 s on 16 vCPUs (AMD EPYC).", "r²SCAN+rVV10 single point on a slab in our DFT code, with a search for lower electronic states, 2 runs (76 to 87 atoms): 155 to 229 s each on 16 vCPUs (AMD EPYC, Intel Xeon).", "optB88-vdW single point on a slab in our DFT code, with a search for lower electronic states, 2 runs (76 to 87 atoms): 57 to 216 s each on 16 vCPUs (AMD EPYC, Intel Xeon).", "RPBE single point on a slab in our DFT code, with a search for lower electronic states, 2 runs (76 to 87 atoms): 37 to 198 s each on 16 vCPUs (AMD EPYC, Intel Xeon).", "rev-vdW-DF2 force constants of an adsorbate by finite differences in our DFT code, 2 runs (87 atoms): 486 to 1,101 s each on 16 vCPUs (AMD EPYC, Intel Xeon)."]}